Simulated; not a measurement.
{"formula": "ScV3B8", "space_group": "P6/mmm", "property": "optical response and colour of a metal", "method": {"name": "r²SCAN", "program": "dft", "known_error": "In our tests on 21 metals, its reflectance near 633 nm missed the measured one by 4 percentage points in the median, but by 19 to 28 in copper, TiN and AuAl₂, and in an earlier test by 38 in VN."}, "notes": ["The spectrum is that of independent particles, without local fields or spin–orbit coupling. The free electrons' damping isn't calculated, but taken as 0.1 eV. The transitions between bands are smeared by 0.1 eV, and their lifetimes, which would smooth peaks and dips, are left out.", "A reflectance is a flat surface's at normal incidence, and the colour is that of its mirror reflection in daylight. They and ε are means over polarisations. The film is free-standing and has that mean ε, and the sunlight is AM1.5G. The sphere is far smaller than the wavelength, and a value for a range is a mean over photon energy.", "The lowest plasmon is taken as the first energy at which ε₁ rises through zero with an ε₂ under 2, or under 5 if that zero is sharp. The strongest peak of energy loss can lie far higher. Over 8 eV ε₁ often grazes zero, so the plasmon can be many eV wide, and another zero could have counted. Its energy hasn't been tested against measurement."], "values": {"unscreened_plasma_energy_of_free_electrons_eV": 4.35, "least_unscreened_plasma_energy_over_polarisations_eV": 3.6, "polarisation_of_plasmon_and_onset": "across c", "lowest_plasmon_eV": 23.38, "interband_onset_eV": null, "reflectance_percent": {"450 nm": 53, "550 nm": 53, "633 nm": 54, "650 nm": 54}, "permittivity_at_633_nm": {"ε1": -0.21, "ε2": 21}, "interband_ε2": {"0.5 eV": 54, "0.75 eV": 55, "1 eV": 37, "1.25 eV": 35, "1.5 eV": 26, "2 eV": 20, "3 eV": 12, "5 eV": 7.9}, "plasmonic_quality_−ε1/ε2_at_633_nm": 0.01, "colour_CIELAB": {"L*": 78, "a*": 0, "b*": 0, "C*": 0}, "sunlight_absorbed_by_an_opaque_piece_percent": 40, "daylight_through_a_10_nm_film_percent": 22, "width_of_hyperbolic_range_eV": 0.0, "absorption_of_a_small_sphere_in_water_um2_per_um3": {"400 to 700 nm": 15, "700 to 1350 nm": 5.0}, "mean_interband_ε2_from_800_to_2500_nm": 41}, "structure": {"cell": {"a": 3.011, "c": 12.604}, "sites": [["Sc", "1a", 0, 0, 0], ["V", "1b", 0, 0, 0.5], ["V", "2e", 0, 0, 0.2643], ["B", "4h", "1/3", "2/3", 0.1414], ["B", "4h", "1/3", "2/3", 0.3809]], "relaxed_in": "r²SCAN", "starting_structure": "a calculated one, made by putting other elements into a structure from the Materials Project or the Crystallography Open Database and relaxing it with the learned potential PET-OMat"}, "ground_state": {"method": "r²SCAN", "program": "dft", "energy_above_hull_meV_per_atom": 0, "magnetic_order": "none"}, "notes_on_the_results": {"notes": ["The free electrons' plasma energy is 4.35 eV (4.7 across c and 3.6 along c). The plasmon is given for light polarised across c, where the crystal conducts best. That polarisation's ε₁ first rises through zero at 1.86 eV, but with an ε₂ of 19 that is too damped to count as a plasmon. The lowest zero that is sharp, or has little loss, is the plasmon at 23.38 eV.", "Up to 8 eV, the mean ε₂ of the transitions between bands has a local peak of 9.1 at 7.3 eV. For light polarised across c, the ε₂ of the transitions between bands is already over 1 at 0.3 eV, the lowest energy that is looked at, so no onset is given. A clear window, in which it stays under 1 just above the plasmon, is looked for only where the plasmon lies under 5 eV.", "At 633 nm, by axis, ε is 0.22 + 19i across c and −1.1 + 24i along c. Depending on the polarisation, it reflects 53% across c and 57% along c, a contrast of 4 points.", "The absorption of a small sphere of it in water has no strong, clear peak between 0.5 and 5 eV, but rises to 57 μm² per μm³ by 5 eV. The sphere's plasmon needs ε₁ near −3.5 and a small ε₂.", "From 4.90 eV to 5.48 eV, ε₁ is negative for one polarisation and positive for another, and that is the widest of several such stretches. But to count as hyperbolic it has to be larger in size than ε₂ in both, and no such range is 0.05 eV wide. Within that stretch it comes nearest at 5.32 eV, where ε is 1.7 + 7.6i across c and −1.8 + 7.9i along c."]}, "run_times": {"this_property": ["r²SCAN single point with independent-particle optics (12 atoms, 784 k-points, 96 bands, k·p interpolation between the k-points): 64 s on 4 vCPUs (AMD EPYC)."]}}